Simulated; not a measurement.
{"formula": "CsLiNpBr6", "space_group": "P-31c", "property": "band gap", "method": {"name": "HSE06, without phonons or spin–orbit coupling", "program": "dft", "known_error": "We have no test on such magnets, and in our tests on four magnetic dioxides of actinides HSE06 missed the measured gap by 0.3 eV on average."}, "notes": ["Whether the gap is direct is judged in the zone of the magnetic cell, which is twice as large as the crystal's primitive cell and folds its bands.", "Spin–orbit coupling, which is left out, splits a partly filled f shell, and may change this gap markedly.", "The remaining notes are on the crystal's structure and ground state.", "A partly filled 5f shell has several states in r²SCAN, and a calculation can end in one that is up to 0.1 eV per atom above the lowest, with another gap and another ranking of the magnetic orders.", "The ground state's moments on neptunium are the spins alone, without the orbital moments that spin–orbit coupling brings. The real moments on neptunium, and their order, may be quite different, or they may vanish.", "r²SCAN puts the filled 5f levels of neptunium too high and the empty ones too low, so the real gap may be much wider than r²SCAN's, as it was by 1.5 to 2 eV in our tests of three dioxides.", "r²SCAN+rVV10 can choose the wrong magnetic order, or give one to a crystal that really has none."], "caution": "The crystal's structure or ground state is in some doubt; see the notes after the results.", "structure": {"cell": {"a": 7.022, "c": 16.347}, "sites": [["Cs", "2b", 0, 0, 0], ["Li", "2c", "1/3", "2/3", 0.25], ["Np", "2d", "2/3", "1/3", 0.25], ["Br", "12i", -0.0032, 0.3598, 0.6531]], "relaxed_in": "r²SCAN+rVV10", "starting_structure": "a calculated one from the Alexandria database"}, "values": {"band_gap_eV": 3.24, "gap_type": "indirect, but nearly direct", "least_direct_gap_eV": 3.25, "band_gap_with_spin_orbit_eV": null}, "ground_state": {"method": "r²SCAN+rVV10", "program": "dft", "energy_above_hull_meV_per_atom": 55, "band_gap_eV": 1.75, "band_gap_with_spin_orbit_eV": 1.53, "magnetic_order": "antiferromagnetic", "kind_of_order_is_decided_in_this_method": false}, "notes_on_the_results": {"notes": ["HSE06 with spin–orbit coupling isn't set up here for magnets. The change that the coupling makes in r²SCAN+rVV10 would leave a gap of 3.02 eV, but what it does to this partly filled shell there needn't hold in HSE06.", "The remaining notes are on the crystal's structure and ground state.", "The ground state's band edges weren't searched for again with spin–orbit coupling, so its gap with that may be too wide."]}, "run_times": {"this_property": ["HSE06 single point with band energies, 2 runs (36 atoms, 9 k-points, bands at 3 k-points, spin-polarised): 22 to 54 min each on 32 vCPUs (Intel Xeon).", "PBEsol+U single point, 2 runs (36 atoms, 4 k-points, spin-polarised): 44 to 58 s each on 4 vCPUs (Intel Xeon).", "PBEsol+U single point, 5 runs (36 atoms, 4 k-points, spin-polarised): 1.7 to 4.5 min each on 16 vCPUs (Intel Xeon), summing to 13 min.", "PBEsol+U search for the lowest filling of the orbitals (36 atoms, 4 k-points, spin-polarised, light settings): 17 min on 16 vCPUs (Intel Xeon).", "PBEsol+U single point, with its SCF unconverged, 7 runs (36 atoms, 4 k-points, spin-polarised): 7.8 to 11 min each on 4 vCPUs (Intel Xeon), summing to 62 min.", "Together these used 53 vCPU-hours."]}}